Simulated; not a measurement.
{"formula": "Cu2Al2Se3S", "space_group": "C2", "property": "band gap", "method": {"name": "HSE06, without phonons or spin–orbit coupling, but for the values that name the coupling", "program": "dft", "known_error": "In our tests on 80 compounds of Cu or Ag, HSE06 missed the measured gap by 0.35 eV on average, and was usually too narrow."}, "values": {"band_gap_eV": 2.47, "gap_type": "direct", "valence_top_at": "Γ", "conduction_bottom_at": "Γ", "least_direct_gap_eV": 2.47, "band_gap_with_spin_orbit_eV": 2.46}, "structure": {"cell": {"a": 12.183, "b": 5.519, "c": 5.516, "beta": 116.53}, "sites": [["Cu", "4c", 0.1179, 0, 0.8518], ["Al", "4c", 0.1226, 0.4793, 0.3786], ["Se", "2a", 0, 0.7332, 0], ["Se", "4c", 0.2502, 0.734, 0.7502], ["S", "2b", 0, 0.2471, 0.5]], "relaxed_in": "r²SCAN", "starting_structure": "a calculated one from the Open Quantum Materials Database"}, "ground_state": {"method": "r²SCAN", "program": "dft", "energy_above_hull_meV_per_atom": 4, "band_gap_eV": 1.67, "magnetic_order": "none"}, "notes_on_the_results": {"notes": ["The gap with spin–orbit coupling is HSE06's, less the 0.01 eV that the coupling takes from the gap in r²SCAN on this structure."]}, "run_times": {"this_property": ["HSE06 single point with band energies (8 atoms, 60 k-points, bands at 2 k-points): 46 s on 16 vCPUs (AMD EPYC).", "r²SCAN+SOC single point with band energies (8 atoms, 60 k-points, with a search for the band edges): 78 s on 16 vCPUs (AMD EPYC).", "Together these used 33 vCPU-minutes.", "Of these, the runs added for a study of the band edges with spin–orbit coupling used 21 vCPU-minutes."]}}